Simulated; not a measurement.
{"formula": "K5LiGe2O7", "space_group": "P2_1/c", "property": "spin–orbit splittings at the band edges", "method": {"name": "r²SCAN with spin–orbit coupling", "program": "dft", "known_error": "In our tests on 11 semiconductors with no atom heavier than tellurium, r²SCAN's split-off energies were typically 5% under the measured ones (in Carrier and Wei, arXiv:cond-mat/0403409), while its gaps are usually too narrow, and its spin splittings have had only one test against measurement (Sakano et al., arXiv:1205.3005)."}, "notes": ["The bands, and so the gap, were made self-consistent with spin–orbit coupling, with no atom moved.", "The crystal has an inversion, which with time reversal keeps every level twofold, so no band's spins are split.", "Coordinates of k are in the reciprocal axes of the conventional cell.", "The remaining notes are on the crystal's structure and ground state.", "The gap in r²SCAN is typically 20 to 30% too narrow, by our tests."], "values": {"r²SCAN_gap_without_the_coupling_eV": 3.96, "r²SCAN_gap_with_the_coupling_eV": 3.96, "valence_top_at": "zone-boundary point k = (0.5, 0, 0)", "conduction_bottom_at": "Γ", "valence_spin_splitting_meV": 0, "valence_spin_splitting_coefficient_α_eV_Å": 0, "conduction_spin_splitting_meV": 0, "conduction_spin_splitting_coefficient_α_eV_Å": 0}, "structure": {"cell": {"a": 6.235, "b": 15.818, "c": 10.569, "beta": 109.63}, "sites": [["K", "4e", 0.1989, 0.1649, 0.4118], ["K", "4e", 0.2411, 0.5571, 0.421], ["K", "4e", 0.2516, 0.5679, 0.0828], ["K", "4e", 0.2695, 0.1301, 0.7653], ["K", "4e", 0.2818, 0.1549, 0.1105], ["Li", "4e", 0.2042, 0.7207, 0.6043], ["Ge", "4e", 0.2351, 0.5541, 0.7446], ["Ge", "4e", 0.2709, 0.7342, 0.8881], ["O", "4e", 0.0246, 0.717, 0.9292], ["O", "4e", 0.0503, 0.6126, 0.6109], ["O", "4e", 0.0874, 0.008, 0.3247], ["O", "4e", 0.2352, 0.7022, 0.2484], ["O", "4e", 0.4001, 0.6332, 0.8686], ["O", "4e", 0.4362, 0.001, 0.1943], ["O", "4e", 0.4669, 0.7191, 0.5316]], "relaxed_in": "r²SCAN", "starting_structure": "a calculated one from the Materials Project"}, "ground_state": {"method": "r²SCAN", "program": "dft", "energy_above_hull_meV_per_atom": 0, "magnetic_order": "none"}, "notes_on_the_results": {"notes": ["Without the coupling, neither edge is a threefold level that lies clear of the other bands, so no split-off energy is given."]}, "run_times": {"this_property": ["r²SCAN+SOC single point with band energies (60 atoms, 12 k-points, with a search for the band edges over many further k-points): 2.2 min on 16 vCPUs (Intel Xeon)."]}}